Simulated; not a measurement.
{"formula": "InP", "space_group": "F-43m", "property": "a dopant's or impurity's charge states, levels and formation energy", "of": {"defect": "interstitial Zn"}, "series": ["Guests between the atoms in InP (F-43m)", "Zn between the atoms in different crystals"], "results": {"r²SCAN+rVV10": {"method": {"name": "r²SCAN+rVV10 supercell at one k-point, searched from several starting structures in PBEsol, corrected for its size, and set against HSE06's band edges, with the energies of the states that are stable or nearly so from a larger supercell of 128 atoms at four k-points", "program": "VASP 6.6.1 for the supercells and the alignment of the band edges, and our DFT code for the host's permittivities, gap in HSE06 and competing phases, with our own scripts for the search, the relaxations and the size correction", "known_error": "As it's run here, against 10 measured levels of interstitials (all in Si or Ge), this method was 0.08 eV off on average, or 7% of the gap (18% at worst), where guessing mid-gap is 27% off. Any that it didn't find in the gap (2) count as at its edge. That passed our mark. The tests of the method as it's run here weren't blind: the calculation, and our rules for which values count, were refined after results on those cases had been seen, though nothing was fitted to them. Formation energies were checked only for 8 interstitial 3d metals in Si, and were 0.43 eV (16%) from measured ones on average, and mostly too low.", "formation_energies": "They are VASP's, all lowered by 0.05 eV, which is our DFT code's difference from it on single points at a charge of +2, each with its own elements. That is because VASP's PAW files here are lighter."}, "values": {"host_band_gap_in_HSE06_eV": 1.42, "stable_charges": [2, 1], "further_charges_may_be_stable": true, "transition_levels": [{"charges": "+2/+1", "above_valence_band_eV": null, "below_conduction_band_eV": null}], "formation_energy_with_fermi_level_at_valence_band_top_eV": {"+2": -0.12, "+1": null}, "formation_energy_with_fermi_level_in_mid_gap_eV": 1.3, "growth_for_these_energies": {"favours_the_defect": "most", "chemical_potentials_from_elements_at_0_K_eV": {"Zn": 0.0}, "in_equilibrium_with": ["elemental Zn"]}, "unpaired_electrons": {"+2": 0, "+1": 1}}, "bader_charges": {"method": "Bader's partition of r²SCAN+rVV10's density in our DFT code, on VASP's structures and spins, in units of e. They are usually much smaller than formal charges.", "by_the_cell's_charge": {"+2": {"guest": 0.72, "nearest_neighbours": [{"element": "P", "count": 4, "mean_charge": -1.03, "in_the_perfect_crystal": -0.97}]}}}, "second_code": {"method": "Our DFT code repeated the stable states in r²SCAN+rVV10 as single points on VASP's structures and spins, with its own PAW files and its own energies of the elements. It then searched each for a lower electronic state, with the spin free and the atoms held. The structures, the band edges, any change in a larger supercell and any hydrogen-like estimate are taken from the first calculation, so those aren't checked. For a localised carrier only the closed shell at its structure was repeated, since its energy is taken from that.", "formation_energy_from_the_elements_in_mid_gap": {"VASP_eV": 1.35, "dft_eV": 1.3, "difference_as_percent": -3.9}, "search_by_charge": {"+2": "It found no state more than 0.05 eV lower."}}}, "HSE06": {"method": {"name": "HSE06 supercell at one k-point, with the atoms relaxed from where r²SCAN+rVV10 left them after a search in PBEsol, and corrected for its size, with r²SCAN+rVV10's changes of energy in a larger supercell of 128 atoms at four k-points", "program": "Our DFT code, after the semilocal runs in VASP 6.6.1, with our own scripts for the search, the relaxations and the size correction", "known_error": "As it's run here, against 9 measured levels of interstitials (all in Si or Ge), this method was 0.13 eV off on average, or 12% of the gap (28% at worst), where guessing mid-gap is 26% off. Any that it didn't find in the gap (2) count as at its edge. That missed our pass mark, since it lacked over a fifth of the levels. It gave no value for 1 more. The tests of the method as it's run here weren't blind: the calculation, and our rules for which values count, were refined after results on those cases had been seen, though nothing was fitted to them."}, "values": {"host_band_gap_eV": 1.42, "stable_charges": [2, 1, 0], "further_charges_may_be_stable": true, "transition_levels": [{"charges": "+2/+1", "above_valence_band_eV": 1.26, "below_conduction_band_eV": 0.16}, {"charges": "+1/0", "above_valence_band_eV": null, "below_conduction_band_eV": null}], "capture_of_a_carrier": {"charge_before": 1, "captures": "hole", "zero_phonon_line_eV": 1.26, "relaxation_energy_eV": 0.13, "mean_phonon_energy_meV": null, "huang_rhys_factor": null, "classical_barrier_to_nonradiative_capture_eV": null, "emission_peak_if_radiative_eV": 1.13, "emission_width_at_300_K_eV": 0.19}}}, "DD-RSH-CAM": {"method": {"name": "DD-RSH-CAM supercell at one k-point, with the atoms relaxed from where r²SCAN+rVV10 left them after a search in PBEsol, and corrected for its size, with r²SCAN+rVV10's changes of energy in a larger supercell of 128 atoms at four k-points", "program": "Our DFT code, after the semilocal runs in VASP 6.6.1, with our own scripts for the search, the relaxations and the size correction", "known_error": "As it's run here, against 9 measured levels of interstitials (all in Si or Ge), this method was 0.23 eV off on average, or 20% of the gap (54% at worst), and mostly too high, where guessing mid-gap is 26% off. Any that it didn't find in the gap (2) count as at its edge. That missed our pass mark, since it lacked over a fifth of the levels. It gave no value for 1 more. The tests of the method as it's run here weren't blind: the calculation, and our rules for which values count, were refined after results on those cases had been seen, though nothing was fitted to them."}, "values": {"host_band_gap_eV": 1.45, "stable_charges": null, "transition_levels": [{"charges": "+2/+1", "above_valence_band_eV": null, "below_conduction_band_eV": null}, {"charges": "+1/0", "above_valence_band_eV": null, "below_conduction_band_eV": null}]}}}, "formation_energy_from_the_elements_in_mid_gap": {"about": "The guest comes from its element at 0 K, and any atom that it replaces returns to its own, so no compound limits their chemical potentials. The Fermi level is in the middle of HSE06's gap, and each method has its own lowest charge there. The elements have r²SCAN's structures and magnetic orders in each method, but for weak moments and moves worth under 0.05 eV, and any change that r²SCAN found in a larger supercell is added in each. Unless it's noted otherwise, the r²SCAN and rev-vdW-DF2 values are VASP's, shifted by our DFT code's difference from it on single points in r²SCAN. The HSE06 value comes from the same code and supercells as its levels, with no dispersion forces. The rev-vdW-DF2 value comes from single points in VASP on r²SCAN's structures and spins, at each charge within 0.5 eV of the lowest in r²SCAN. HSE06's and rev-vdW-DF2's formation energies haven't been checked against measurements.", "r²SCAN+rVV10": {"program": "VASP, shifted towards our DFT code", "charge": 2, "energy_eV": 1.3}, "HSE06": {"program": "our DFT code", "charge": 2, "energy_eV": 1.25, "by_charge_with_fermi_level_at_valence_band_top_eV": {"+2": -0.17, "+1": 1.09}}, "rev-vdW-DF2": {"program": "VASP, shifted towards our DFT code", "charge": 2, "energy_eV": 1.39}, "agreement": {"on_the_sign": "they agree", "spread_as_percent_of_the_mean_size": 11}}, "explaining_quantities": {"about": "These are for the first supercell, and the charges that came out stable, except those whose energy is only an estimate. Each functional relaxes from the last one's structure, and stops once it's predicted to gain under 8 meV more (16 in r²SCAN, after its first step), so distances may be a few hundredths of an Å off its own minimum, or still the last one's. One k-point can split bonds that should be equal, by as much as 6% for a soft centre in a narrow gap, and so a splitting of that size doesn't show a real distortion. A guest's move off its site may be false too. Orbitals are Kohn–Sham ones at the supercell's one k-point, which misses the band edges, and count from that functional's own valence-band top with no correction for the cell's charge, so they aren't transition levels. The nearest atoms needn't all be bonded.", "host_band_edges_on_r²SCAN+rVV10's_structure_with_the_mean_potentials_aligned": {"r²SCAN+rVV10": {"valence_band_top_eV": 0.0, "conduction_band_bottom_eV": 1.06}, "HSE06": {"valence_band_top_eV": -0.24, "conduction_band_bottom_eV": 1.18}}, "host_static_permittivity_in_r²SCAN_principal_values": [12.5, 12.5, 12.5], "r²SCAN+rVV10": {"moments_and_shares": "within VASP's atomic spheres", "by_charge": {"+2": {"no_atom_moved_in_this_functional": true, "nearest_atoms_Å": {"P": [2.48, 2.48, 2.51, 2.51], "In": [3.03, 3.07, 3.07, 3.07, 3.08]}, "largest_move_of_a_host_atom_Å": 0.13, "the_cell's_moment_μB": 0, "highest_filled_orbital": {"eV": -0.16, "percent_on_the_guest": 0}, "lowest_empty_orbital": {"eV": 1.13, "percent_on_the_guest": 28}}, "+1": {"is_settled": false, "nearest_atoms_Å": {"P": [2.49, 2.5, 2.54, 2.56], "In": [3.0, 3.04, 3.04, 3.05, 3.05, 3.08]}, "largest_move_of_a_host_atom_Å": 0.11, "percent_of_the_trapped_carrier_on_the_guest": 29}}}, "HSE06": {"moments_and_shares": "Hirshfeld's and Voronoi's, in our DFT code", "by_charge": {"+2": {"nearest_atoms_Å": {"P": [2.49, 2.49, 2.52, 2.52], "In": [3.05, 3.07, 3.07, 3.08, 3.08]}, "largest_move_of_a_host_atom_Å": 0.13, "the_cell's_moment_μB": 0, "highest_filled_orbital": {"eV": -0.21, "percent_on_the_guest": 0}, "lowest_empty_orbital": {"eV": 1.64, "percent_on_the_guest": 20}}, "+1": {"nearest_atoms_Å": {"P": [2.5, 2.5, 2.54, 2.55], "In": [3.02, 3.05, 3.05, 3.05, 3.05, 3.07]}, "largest_move_of_a_host_atom_Å": 0.11, "the_cell's_moment_μB": 1, "moment_on_the_guest_μB": 0.21, "highest_filled_orbital": {"eV": 1.33, "percent_on_the_guest": 21}, "lowest_empty_orbital": {"eV": 1.91, "percent_on_the_guest": 20}}}}, "DD-RSH-CAM": {"moments_and_shares": "Hirshfeld's and Voronoi's, in our DFT code", "by_charge": {"+2": {"is_settled": false, "nearest_atoms_Å": {"P": [2.49, 2.5, 2.52, 2.52], "In": [3.05, 3.08, 3.08, 3.08, 3.08, 3.11]}, "the_cell's_moment_μB": 0, "highest_filled_orbital": {"eV": -0.21, "percent_on_the_guest": 0}, "lowest_empty_orbital": {"eV": 1.8, "percent_on_the_guest": 20}}}}}, "structure": {"host": {"relaxed_in": "r²SCAN+rVV10", "relaxed_by": "our DFT code", "cell": {"a": 5.886}, "sites": [["In", "4a", 0, 0, 0], ["P", "4c", 0.25, 0.25, 0.25]], "starting_structure": "a measured one from the Crystallography Open Database"}, "defect_in_r²SCAN+rVV10": {"supercell_vectors_Å": [[-8.829, 0.0, 8.829], [0.0, 8.829, 8.829], [-8.829, 8.829, 0.0]], "the_16_nearest_atoms_from_the_guest_by_charge_Å": {"+2": [["P", 1.45, 1.39, -1.45], ["P", -1.45, 1.41, 1.45], ["P", -1.43, -1.49, -1.43], ["P", 1.43, -1.48, 1.43], ["In", 0.01, 3.03, -0.01], ["In", 0.0, -0.03, 3.07], ["In", -3.07, -0.04, 0.01], ["In", 0.0, -0.04, -3.07], ["In", 3.08, -0.04, 0.0], ["In", 0.0, -3.11, 0.0], ["P", 1.5, 4.38, 1.5], ["P", -1.5, 4.38, -1.5], ["P", -4.43, 1.45, -1.5], ["P", -1.49, 1.45, -4.43], ["P", 1.5, 1.45, 4.44], ["P", 4.44, 1.45, 1.5]], "+1, not settled": [["P", 1.46, 1.41, -1.45], ["P", -1.45, 1.41, 1.46], ["P", -1.45, -1.5, -1.45], ["P", 1.46, -1.5, 1.46], ["In", 0.0, 3.0, 0.0], ["In", 0.0, -0.03, -3.04], ["In", -3.04, -0.03, 0.0], ["In", 0.0, -0.03, 3.05], ["In", 3.05, -0.03, 0.01], ["In", 0.01, -3.08, 0.01], ["P", -1.48, 4.39, -1.48], ["P", 1.49, 4.39, 1.49], ["P", -1.48, 1.45, -4.43], ["P", -4.43, 1.45, -1.48], ["P", 4.44, 1.45, 1.49], ["P", 1.49, 1.45, 4.44]]}}}, "notes": {"on all the methods": ["Charges from +2 to 0 were calculated, in a supercell of 54 atoms whose images lie 12.5 Å apart. There, at one mean-value k-point, away from Γ, VASP relaxed 44 defect structures with PBEsol, and then, with r²SCAN+rVV10, the best at each charge that the defect held. A relaxation stops, often at its first step in the second functional, once it is predicted to gain under 4 meV more in the first or 8 meV in the second (16 after its first step), and that gain is counted. One that runs out of steps may have up to 50 meV left. The size correction (after Kumagai and Oba) uses a static permittivity of 12.5. Of the structures in PBEsol, 36 began from random places, at charges of +2, +1 and 0. Where PBEsol left other forms near the best there, the lowest few were relaxed in r²SCAN+rVV10 too. That stage found no clearly lower state that is counted.", "Only its likeliest places and some random ones were calculated, so a lower one may have been missed.", "A guest that takes a host atom's site, and leaves that atom between the others, can count as this defect too, but the search often misses such forms. The values aren't compared with those of the two as separate defects, which may cost less.", "Only the nearest neighbours are listed, so longer bonds may be left out.", "Every value leaves out spin–orbit coupling, which in r²SCAN+rVV10 narrows the host's gap by 0.03 eV (3%).", "The host was relaxed with its symmetry kept. On a coarser k-mesh that both codes took, VASP's gap with the supercell's PAW files differs from our DFT code's in HSE06 by −0.004 eV (−0.2%), and in DD-RSH-CAM by −0.016 eV (−1.1%).", "DD-RSH-CAM's share of exact exchange comes from the electronic permittivity in r²SCAN, and wasn't made self-consistent. Fitted to the screening in the random-phase approximation on r²SCAN's bands, its inverse range is 1.20 Å⁻¹.", "The search can still miss a lower structure. In 91 settled defects of a random sample, twelve further random starting structures at each charge that they held lowered the least energy at some Fermi level by over 0.1 eV in 11, in r²SCAN's first supercell. The median of those falls was 0.4 eV (17% of the gap), and the largest 1.9 eV. Counting unstable charges too, 27 of 424 states fell by over 0.1 eV. This record's values include no such further random structures.", "To scale any error here, 0.1 eV is 7.1% of this crystal's gap in HSE06. The tests and other runs of ours that the methods' notes cite mostly used earlier builds of the programs."], "on r²SCAN+rVV10": ["Aligned by the mean electrostatic potential, HSE06's valence-band top lies 0.24 eV below r²SCAN+rVV10's, and its conduction-band bottom 0.12 eV above r²SCAN+rVV10's, whose gap is 1.06 eV with the supercell's settings. Unless it is said below, a deep level stays put while those edges move, so its depth changes by that edge's shift.", "With r²SCAN+rVV10, VASP also relaxed the states that are stable or nearly so in a larger supercell, of 128 atoms whose images lie 16.6 Å apart, and corrected them likewise. That changed their energies by −0.06 eV at +2, +0.04 eV at +1, +0.06 eV at +1 with the electron trapped and +0.07 eV at 0. In that cell they and the perfect crystal were last relaxed with four k-points in place of one, which by itself changed their energies by up to 0.03 eV, except that a state with a trapped or a widely spread carrier kept one, and takes that change from a state without it. The results include those changes, while the structures and the relaxation that follows a capture are the first cell's. Any other charge takes the change of the nearest one that was repeated without a trapped carrier. Counting from the valence-band top, the first cell alone gave (+2/+1) at 0.93 eV; (+1/0) not settled. Not all of that is settled. A still larger cell might move (+2/+1) by up to as much again, either way.", "It isn't known whether the defect can turn negative.", "At a charge of +2, it has 4 P at 2.48 to 2.51 Å. At a charge of +1 the defect has the localised electron. 29% of its orbital is on one Zn, with 29% in all on three In, up to 5.1 Å away. The Zn's 4 bonds to P, of 2.48 to 2.51 Å, lengthen by between 0.01 and 0.04 Å.", "The following capture's numbers are only for information, and aren't settled, since the energy of one of its two charges isn't. At a charge of +1 the defect can capture a hole from the valence-band top, which frees 1.05 eV. The atoms then move, by 1.2 amu^½ Å in mass-weighted distance, and give 0.14 eV to phonons, so the emission peaks at 0.90 eV. Of that relaxation, 0.06 eV is the correction for the cell's size, mostly for the ions' polarisation beyond it. The motion and its forces are only those within the cell. They relax too little within the cell for the phonons' energy to be told from noise, but by a classical estimate the band is 0.20 eV wide at half its height at 300 K. As it came, that energy is 27 meV, for a Huang–Rhys factor of 5.3, which is only for information. The two states' parabolas cross 1.4 eV up, which is the classical barrier to capture without light. Any error in HSE06's gap passes into these energies.", "These further numbers aren't settled. By r²SCAN+rVV10's own states, at +2, +1 and 0, without the trapped one, (+1/0) lies 0.14 eV inside the conduction band.", "At a charge of +1 the electron is loosely trapped. In our tests such ones came out up to 1.1 eV deeper than in HSE06, so that charge's energy and levels aren't settled. Whether a charge more negative than +1 is stable isn't known, since that turns on an energy that this method can't give.", "These numbers aren't settled, and are only for information. With the Fermi level at the valence-band top, the formation energy came out at 0.93 eV at a charge of +1 and 2.34 eV or less at 0. A bound isn't a run's energy, but that of the next charge with a weakly bound carrier added. A localised carrier's energy is from an orbital of the distorted cell without it, and moves with its band edge from r²SCAN to HSE06. Counted from the valence-band top, the runs put the level (+2/+1) at 1.05 eV.", "With the Fermi level less than 0.06 eV above the valence-band top its energy is below zero, so it would form until it had pushed the Fermi level back.", "The chemical potentials rest on energies at 0 K in r²SCAN+rVV10, by our DFT code, of the elements, the host and any competing phases, each relaxed within its symmetry and searched for lower magnetic states in small cells. Those phases were picked from lists of known and predicted crystals by earlier calculations and learned potentials' estimates, so one may have been missed. Unmeasured cells that seem to be only the host with a little of the guest weren't counted."], "on HSE06": ["Our DFT code then relaxed the perfect cell and four of the defect's structures in HSE06, on the same lattice but without dispersion forces. The perfect cell's atoms hardly moved. The valence-band top is the perfect cell's highest level, moved by HSE06's step from its k-point to the true top, and the gap of 1.4 eV is HSE06's by our DFT code.", "At each structure's end our DFT code searched for a lower electronic state, with the net spin free. The atoms were held in that search, so it can miss a state that is lower only once they have moved. For the states that count it found none more than 0.03 eV lower.", "With r²SCAN+rVV10, VASP also relaxed the states that are stable or nearly so in a larger supercell, of 128 atoms whose images lie 16.6 Å apart, and corrected them likewise. That changed their energies by −0.06 eV at +2, +0.06 eV at +1 and +0.07 eV at 0. In that cell they and the perfect crystal were last relaxed with four k-points in place of one, which by itself changed their energies by up to 0.03 eV, except that a state with a trapped or a widely spread carrier kept one, and takes that change from a state without it. HSE06 wasn't run in that cell, and its energies at those charges are given the same changes. A still larger cell might move a level by up to as much again, either way. Any other charge takes the change of the nearest one that was repeated without a trapped carrier. Where its own electron is spread and not trapped, that state takes the change of the one without it.", "As the Fermi level rises through the gap, the defect's charge goes from +2 to +1, then 0. (+2/+1) lies 1.26 eV above the valence-band top and 0.16 eV below the conduction-band bottom. (+1/0) isn't settled: at a charge of 0, a further electron may well be held like the one before it, but this method can't show by how much. It isn't known whether the defect can turn negative.", "Counting from the valence-band top, the study from r²SCAN+rVV10's energies, in the same gap, has (+2/+1) at 1.05 eV; (+1/0) not settled. That study's energy at a charge of +1 isn't plain r²SCAN's, whose self-interaction tends to spread a carrier. The trapped electron's energy is taken from its orbital, as calculated in the same structure without that carrier. Not all of that study's levels are settled.", "At a charge of +2, it has 4 P at 2.49 to 2.52 Å. At a charge of +1, with one unpaired electron and 41% of the atoms' spin on one Zn and two In, it has 4 P at 2.50 to 2.55 Å and 1 In at 3.02 Å.", "The defect's own relaxation in HSE06 gained 0.00 eV at +2, 0.01 eV at +1 and 0.01 eV at 0. With self-interaction taken out, the study in r²SCAN traps an electron 0.37 eV from the conduction-band bottom, at a charge of +1. Methods can differ by half an eV or more on such a carrier, even on one structure.", "At a charge of +1 the defect can capture a hole from the valence-band top, which frees 1.26 eV. The atoms then move, by 1.3 amu^½ Å in mass-weighted distance, and give 0.13 eV to phonons, so the emission peaks at 1.13 eV. Of that relaxation, 0.06 eV is the correction for the cell's size, mostly for the ions' polarisation beyond it. The motion and its forces are only those within the cell. They relax too little within the cell for the phonons' energy to be told from noise, but by a classical estimate the band is 0.19 eV wide at half its height at 300 K. As it came, that energy is 27 meV, for a Huang–Rhys factor of 4.8, which is only for information. The two states' parabolas cross 2.4 eV up, which is the classical barrier to capture without light. Any error in HSE06's gap passes into these energies. With so little relaxation the barrier can't be told from noise either. This hybrid's light, as it's calculated here, wasn't checked against measurement. This capture's relaxation rests on one k-point in the first supercell, and has no usable check on more. ", "These further numbers aren't settled. By HSE06's own states, at +2, +1 and 0, (+1/0) lies 0.24 eV inside the conduction band."], "on DD-RSH-CAM": ["Our DFT code then relaxed the perfect cell and four of the defect's structures in DD-RSH-CAM, on the same lattice but without dispersion forces. The perfect cell's atoms hardly moved. The valence-band top is the perfect cell's highest level, moved by DD-RSH-CAM's step from its k-point to the true top, and the gap of 1.5 eV is DD-RSH-CAM's by our DFT code. DD-RSH-CAM's share of exact exchange falls from 100% at short range to 10% at long range, which is the inverse of the crystal's electronic permittivity, and is half way between at 0.4 Å.", "At each structure's end our DFT code searched for a lower electronic state, with the net spin free. The atoms were held in that search, so it can miss a state that is lower only once they have moved. For the states that count it found none more than 0.03 eV lower.", "With r²SCAN+rVV10, VASP also relaxed the states that are stable or nearly so in a larger supercell, of 128 atoms whose images lie 16.6 Å apart, and corrected them likewise. That changed their energies by −0.06 eV at +2, +0.06 eV at +1 and +0.07 eV at 0. In that cell they and the perfect crystal were last relaxed with four k-points in place of one, which by itself changed their energies by up to 0.03 eV, except that a state with a trapped or a widely spread carrier kept one, and takes that change from a state without it. DD-RSH-CAM wasn't run in that cell, and its energies at those charges are given the same changes. A still larger cell might move a level by up to as much again, either way. Any other charge takes the change of the nearest one that was repeated without a trapped carrier. Where its own electron is spread and not trapped, that state takes the change of the one without it.", "As the Fermi level rises through the gap, the defect's charge seems to go from +2 to +1, then 0. (+2/+1) isn't settled: at a charge of +1, the study in r²SCAN, with self-interaction taken out, traps its electron, and the hybrid binds it less than that study does, and by under 0.6 eV if at all, starting from a structure from that study. (+1/0) isn't settled: at a charge of +1, the study in r²SCAN, with self-interaction taken out, traps its electron, and the hybrid binds it less than that study does, and by under 0.6 eV if at all, starting from a structure from that study. It isn't known whether the defect can turn negative.", "Counting from the valence-band top, the study from r²SCAN+rVV10's energies, in HSE06's gap of 1.4 eV, has (+2/+1) at 1.05 eV; (+1/0) not settled. That puts (+2/+1) 0.37 eV below HSE06's conduction-band bottom. That study's energy at a charge of +1 isn't plain r²SCAN's, whose self-interaction tends to spread a carrier. The trapped electron's energy is taken from its orbital, as calculated in the same structure without that carrier. Not all of that study's levels are settled.", "At a charge of +2, it has 4 P at 2.49 to 2.52 Å.", "The defect's own relaxation in DD-RSH-CAM gained 0.01 eV at +2 and 0.01 eV at 0. With self-interaction taken out, the study in r²SCAN traps an electron 0.37 eV from the conduction-band bottom, at a charge of +1. Methods can differ by half an eV or more on such a carrier, even on one structure.", "These further numbers aren't settled. A state at a charge of +1 isn't counted, since a carrier is bound less than in r²SCAN with its self-interaction taken out. If it is counted, then by DD-RSH-CAM's own states, at +2, +1 and 0, (+2/+1) lies 0.09 eV below the conduction-band bottom, and (+1/0) lies 0.32 eV inside the conduction band."]}, "run_times": ["HSE06 single point, with a search for lower states, in our DFT code, 2 runs (54 to 55 atoms): 12 to 13 s each on one H200.", "HSE06 relaxation, with a search for lower states, in our DFT code, 5 runs (54 to 55 atoms): 11 to 14 s each on one H200.", "HSE06 band edges of the host in our DFT code (2 atoms): 5 s on 16 vCPUs (AMD EPYC).", "DD-RSH-CAM single point, with a search for lower states, in our DFT code (54 atoms): 19 s on one H200.", "DD-RSH-CAM relaxation, with a search for lower states, in our DFT code, 5 runs (54 to 55 atoms): 14 to 23 s each on one H200.", "DD-RSH-CAM band edges of the host in our DFT code (2 atoms): 6 s on 16 vCPUs (AMD EPYC).", "HSE06 single point of a reference in our DFT code (2 atoms): 15 s on 8 vCPUs (AMD EPYC).", "r²SCAN+rVV10 single point, with a search for lower states, in our DFT code, 3 runs (54 to 55 atoms): 28 to 41 s each on 8 vCPUs (AMD EPYC).", "r²SCAN+rVV10 single point of a reference in our DFT code (2 atoms): 6 s on 8 vCPUs (AMD EPYC)."]}